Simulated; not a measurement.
{"formula": "CrNiPt2", "space_group": "Pmmm", "property": "relaxed structure and formation energy", "method": {"name": "r²SCAN", "program": "dft", "known_error": "On magnetic metals in our tests, it missed measured formation enthalpies by 0.08 eV per atom and volumes by 2% on average. Its competing phases and elements may have used any of our builds. Put on one zero, their energies agreed within 0.13 meV per atom in nine of ten, but about one magnetic run in fifty ended in another state."}, "notes": ["A learned potential took the relaxation's first steps, and DFT finished it. No distortion of lower symmetry was looked for, except any that an order of spins or orbitals brings, so the crystal may be unstable against one.", "The values with spin–orbit coupling rest on a further run, with no atom moved and the spins started along c. All the others leave it out.", "The hull is built from a list of measured and predicted phases of these elements, in the same method. Most of those were relaxed by a learned potential and then loosely by DFT, which in a few left the potential's cell as it was.", "In our tests the cohesive energies of 22 transition metals missed by 0.4 eV per atom on average, and a compound carries its elements' errors in proportion.", "The states at the Fermi level are averaged over about 0.1 eV.", "The formation energy is relative to antiferromagnetic bcc Cr, ferromagnetic fcc Ni and fcc Pt.", "r²SCAN puts the magnetic metals Cr, Fe and Co too low in energy beside many of their compounds, so one that has been made can seem unstable, most of all where that element is among its competing phases. In our tests, the formation energies of CoSb, Co₂P, Zr₂Co, HfCo₂, FeGe, FeSi and Cr₃Si lay about 0.1 to 0.2 eV per atom above measured ones, but those of Pt's alloys with Cr or Fe (CrPt₃, FePt, FePt₃ and Fe₃Pt) lay about as far below.", "r²SCAN can give a metal moments that are too large, or that the real one lacks, and can choose the wrong order."], "values": {"formation_energy_eV_per_atom": -0.294, "energy_above_hull_meV_per_atom": 22, "cohesive_energy_eV_per_atom": 5.17, "band_gap_eV": 0.0, "states_at_fermi_level_per_eV_per_atom": 0.83, "unenhanced_sommerfeld_coefficient_mJ_per_K2_per_mol_of_atoms": 1.96, "density_g_per_cm3": 15.22, "volume_Å3_per_atom": 13.66, "magnetic_order": "antiferromagnetic", "kind_of_order_is_decided_in_this_method": true, "net_moment_μB_per_formula_unit": 0.0, "formation_energy_with_spin_orbit_eV_per_atom": -0.285, "band_gap_with_spin_orbit_eV": 0.0, "states_at_fermi_level_with_spin_orbit_per_eV_per_atom": 0.86, "dimensions_of_bonding": 3, "is_polar": false, "nearest_neighbours_Å": {"Ni–Pt": 2.65, "Cr–Pt": 2.67}, "neighbours": {"Cr": "8 Pt at 2.67 Å, 2 Ni at 2.72 Å and 2 Cr at 2.73 Å [cuboctahedron]", "Ni": "8 Pt at 2.65 Å, 2 Cr at 2.72 Å and 2 Ni at 2.73 Å [cuboctahedron]", "Pt": "4 Ni at 2.65 Å, 4 Cr at 2.67 Å and 4 Pt (1 at 2.68, 2 at 2.73 and 1 at 2.75 Å) [cuboctahedron]"}, "lowest_mixture_of_other_formulas": [{"formula": "CrPt2", "space_group": "I4/mmm", "share_of_atoms": 0.5, "formation_energy_eV_per_atom": -0.413, "structure_is_from": "our own calculations"}, {"formula": "Ni3Pt", "space_group": "Pm-3m", "share_of_atoms": 0.333, "formation_energy_eV_per_atom": -0.09, "structure_is_from": "the Materials Project"}, {"formula": "CrPt", "space_group": "P4/mmm", "share_of_atoms": 0.167, "formation_energy_eV_per_atom": -0.477, "structure_is_from": "the Materials Project"}], "energy_above_that_mixture_meV_per_atom": 22}, "structure": {"cell": {"a": 2.734, "b": 3.68, "c": 5.431}, "sites": [["Cr", "1a", 0, 0, 0], ["Ni", "1c", 0, 0, 0.5], ["Pt", "2t", 0.5, 0.5, 0.2534]], "relaxed_in": "r²SCAN", "before_relaxation": {"source": "a calculated one from the Alexandria database", "space_group": "Pmmm", "cell": {"a": 2.762, "b": 3.665, "c": 5.452}, "sites": [["Cr", "1a", 0, 0, 0], ["Ni", "1c", 0, 0, 0.5], ["Pt", "2t", 0.5, 0.5, 0.2514]]}}, "notes_on_the_results": {"notes": ["Another structure of this formula, one from OQMD in space group P4/mmm, lies 7 meV per atom above the crystal."]}, "run_times": {"relaxation_and_ground_state": ["The learned potential PET-OMat, first guess at the structure, which DFT may not use (4 atoms): 13 s on 4 vCPUs (Intel Xeon).", "r²SCAN single point, 14 runs: from 10 s (4 atoms, 756 k-points, light settings) to 46 s (8 atoms, 392 k-points, spin-polarised, light settings) on 4 vCPUs (Intel Xeon), summing to 5.4 min.", "r²SCAN single point, 2 runs (spin-polarised): 16 s (8 atoms, 810 k-points) and 20 s (16 atoms, 216 k-points, light settings) on 16 vCPUs (Intel Xeon).", "r²SCAN relaxation, 2 runs (4 atoms, spin-polarised): 46 s (700 k-points, 7 steps) and 4.7 min (3,900 k-points, 5 steps) on 16 vCPUs (Intel Xeon).", "r²SCAN single point, 2 runs (4 atoms, spin-polarised, light settings): 38 s (756 k-points) and 56 s (800 k-points) on 4 vCPUs (Intel Xeon).", "r²SCAN relaxation, 5 runs (spin-polarised): from 9 s (4 atoms, 700 k-points, 5 steps) to 27 s (4 atoms, 3,900 k-points, 5 steps) on 16 vCPUs (Intel Xeon), summing to 92 s.", "r²SCAN single point with band energies (8 atoms, 810 k-points, bands at 329 k-points, spin-polarised): 33 s on 16 vCPUs (Intel Xeon).", "r²SCAN single point with density of states (8 atoms, 216 k-points, 1,728-point k-mesh for the density of states, spin-polarised): 31 s on 16 vCPUs (Intel Xeon).", "r²SCAN+SOC single point with density of states (8 atoms, 216 k-points, 1,728-point k-mesh for the density of states): 58 s on 16 vCPUs (Intel Xeon).", "Together these used 3.0 vCPU-hours."]}}